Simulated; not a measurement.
{"formula": "HfNb2As", "space_group": "Cmcm", "property": "Bader charges", "method": {"name": "r²SCAN, with Bader's analysis of the density", "program": "our DFT code", "known_error": "In our tests on over 100 crystals, our DFT code's and VASP's mean charges of an element differed by 0.01 e in the median, and by about 0.3 e at most, in perchlorates, where our DFT code's match a calculation with all the electrons."}, "notes": ["A Bader charge is not an oxidation state: in a salt it's usually smaller, and in an alloy it also counts how the atoms share the space.", "Our own script averages the atoms' charges, and gives any maximum of the density on a bond between two like atoms of a non-metal or metalloid to those atoms.", "Electrons between the atoms, as in an electride, count as an atom's unless the density has a maximum there.", "The values leave out spin–orbit coupling."], "values": {"mean_charges_e": {"Hf": 1.16, "Nb": 0.24, "As": -1.65}, "mean_basin_volumes_Å3": {"Hf": 16.4, "Nb": 18.5, "As": 20.0}}, "structure": {"cell": {"a": 3.552, "b": 10.037, "c": 8.235}, "sites": [["Hf", "4c", 0, 0.0389, 0.25], ["Nb", "8f", 0, 0.3537, 0.0515], ["As", "4c", 0, 0.7531, 0.25]], "relaxed_in": "r²SCAN", "starting_structure": "a calculated one from the Alexandria database"}, "ground_state": {"method": "r²SCAN", "program": "our DFT code", "energy_above_hull_meV_per_atom": 42, "magnetic_order": "none"}, "run_times": {"this_property": ["Our DFT code, r²SCAN single point with Bader charges (8 atoms, 600 k-points): 47 s on 4 vCPUs (AMD EPYC)."]}}